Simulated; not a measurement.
{"formula": "Ac2MgGa7", "space_group": "P-4m2", "property": "plasma frequency and Fermi velocity", "method": {"name": "r²SCAN", "program": "Our DFT code and BoltzTraP2 26.3.1", "known_error": "In our tests on 28 metals, its plasma frequencies missed the measured ones by 13% in the median and were mostly too high, most of all in the magnets Fe and FeSn, at 1.7 and 2.6 times the measured."}, "notes": ["BoltzTraP2 interpolated the bands from 605 irreducible k-points. The sums over the Fermi surface are at 300 K, without spin–orbit coupling. The plasma frequency is Drude's, unscreened. All electrons are taken to have one mean free path λ, which isn't calculated. Correlations that make electrons heavier are left out."], "values": {"plasma_frequency_eV": 4.16, "rms_fermi_velocity_1e5_m_per_s": 7.31, "resistivity_times_mean_free_path_1e-16_ohm_m2": 22.9, "lowest_plasma_frequency_eV": 2.61, "highest_plasma_frequency_eV": 4.75, "resistivity_times_mean_free_path_along_best_axis_1e-16_ohm_m2": 18.5, "resistivity_times_mean_free_path_along_worst_axis_1e-16_ohm_m2": 43.3}, "structure": {"cell": {"a": 4.55, "c": 10.622}, "sites": [["Ac", "2g", 0, 0.5, 0.2588], ["Mg", "1a", 0, 0, 0], ["Ga", "1b", 0.5, 0.5, 0], ["Ga", "1c", 0.5, 0.5, 0.5], ["Ga", "1d", 0, 0, 0.5], ["Ga", "2g", 0, 0.5, 0.6235], ["Ga", "2g", 0, 0.5, 0.8619]], "relaxed_in": "r²SCAN", "starting_structure": "a calculated one from the Alexandria database"}, "ground_state": {"method": "r²SCAN", "program": "our DFT code", "energy_above_hull_meV_per_atom": 11, "magnetic_order": "none"}, "repeats": [{"of": "a sum over the Fermi surface", "report": ["Fermi surface at 300 K, on the structure that our DFT code relaxed, by BoltzTraP2 on VASP's bands in r²SCAN without spin–orbit coupling.", "The plasma frequency is 4.75 eV in the ab plane and 2.60 along c, with a root mean square of 4.16. The root-mean-square velocity is 7.32 × 10⁵ m/s. On its own k-mesh and at 300 K, this sum has 0.27 states per eV and atom at the Fermi level.", "With one mean free path for all electrons, the resistivity times that path is 18.5 × 10⁻¹⁶ Ω m² in the ab plane and 43.5 along c, with a harmonic mean of 22.9.", "Each run chooses its own uniform k-mesh, which here has 7,200 points, so part of any difference from another run may be the mesh's."], "run_times": {"this_calculation": ["BoltzTraP2, band interpolation and Boltzmann transport, 4 runs (10 atoms): from 5 s (5 bands, 40 irreducible k-points) to 12 s (7 bands, 605 irreducible k-points) on 4 vCPUs (AMD EPYC), summing to 35 s."]}}], "notes_on_the_results": {"notes": ["The plasma frequency is 4.75 eV in the ab plane and 2.61 along c, with a root mean square of 4.16. On their own k-mesh, these sums have 0.27 states per eV and atom at the Fermi level.", "The resistivity times λ is 18.5 × 10⁻¹⁶ Ω m² in the ab plane and 43.3 along c, with a harmonic mean of 22.9."]}, "run_times": {"this_property": ["Our DFT code, r²SCAN single point with band energies (10 atoms, 196 k-points, bands at 40 k-points): 82 s on 4 vCPUs (Intel Xeon).", "Our DFT code, r²SCAN single point with band energies, 6 runs (10 atoms, 196 k-points): from 14 s (bands at 105 k-points) to 1.8 min (bands at 605 k-points) on 16 vCPUs, summing to 5.9 min.", "BoltzTraP2, band interpolation and Boltzmann transport, 4 runs (10 atoms): from 5 s (5 bands, 40 irreducible k-points) to 11 s (8 bands, 105 irreducible k-points) on 4 vCPUs (AMD EPYC), summing to 36 s.", "Together these used 1.7 vCPU-hours."]}}